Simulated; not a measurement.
{"formula": "Sc4Sb3", "space_group": "I-43d", "property": "orbital make-up of the electronic states", "method": {"name": "r²SCAN, with Löwdin's projections of the states", "program": "our DFT code", "known_error": "In our tests on 61 crystals, our DFT code and VASP agreed within 0.05 eV on a centre and 1 point on a share nine times in ten, but another choice of orbitals often changes a share by 10 to 60% of itself, and typically moves a centre by 0.1 eV, or by 0.3 for an early metal's d and 0.7 for a metal's p."}, "notes": ["Our DFT code projects the states on free atoms' orbitals, made orthogonal by Löwdin's method, and our own script averages over energy, so counts and shares are approximate.", "A shell's centre is the mean energy of the middle 80% of its filled states, over all its element's atoms, and its marks are the means around their 10% and 90% points. Its count includes its share of the bonds, so a formally empty shell has one too.", "Energies are from the Fermi level, and states are counted down to −17 eV. A shell may have gaps between its marks, so its centre is a mean and needn't be a level. Weight in a distant band can pull a mark far out, and the centre too.", "Densities of states are of both spins, and are converged to about 5%, except beside narrow peaks and in dips. Those at the Fermi level are averaged over about 0.1 eV, so beside a steep edge they take in its tail.", "The rest of the states lies in shells that aren't named, such as most elements' outer s, or in no orbital, as between the atoms. Most metals' empty p shells aren't projected on, so their neighbours' counts and shares take in part of that weight.", "The d shell of Sc is wide enough to take in part of the neighbours' states, so its weight in the filled states and at the Fermi level can be too high.", "These states are calculated without spin–orbit coupling, which would split Sb 5p.", "The remaining notes are on the crystal's structure and ground state.", "r²SCAN can give a metal moments that are too large, or that the real one lacks, and can choose the wrong order."], "structure": {"cell": {"a": 8.716}, "sites": [["Sc", "16c", 0.0773, 0.0773, 0.0773], ["Sb", "12a", 0.375, 0, 0.25]], "relaxed_in": "r²SCAN", "starting_structure": "a calculated one, made by putting other elements into a structure from the Materials Project or the Crystallography Open Database and relaxing it with the learned potential PET-OMat"}, "values": {"filled_shells": {"Sc 3d": {"electrons_per_atom": 1.9, "centre_eV": -2.13, "lower_mark_eV": -6.1, "upper_mark_eV": -0.3}, "Sb 5s": {"electrons_per_atom": 1.6, "centre_eV": -10.06, "lower_mark_eV": -10.8, "upper_mark_eV": -8.5}, "Sb 5p": {"electrons_per_atom": 4.0, "centre_eV": -3.29, "lower_mark_eV": -4.9, "upper_mark_eV": -1.9}}, "states_at_the_fermi_level_per_eV_per_atom": 0.34, "mean_states_per_eV_per_atom_in_ranges_from_the_fermi_level": {"−1.5 to 0 eV": 0.33, "−0.3 to 0 eV": 0.41, "0 to 0.3 eV": 0.84, "0 to 1.5 eV": 0.93}, "shares_at_the_fermi_level_percent": {"Sc 3d": 83, "Sb 5p": 8, "the rest": 9}, "states_at_the_fermi_level_per_eV_per_atom_of_its_element": {"Sc 3d": 0.49, "Sb 5s": 0.003, "Sb 5p": 0.062}}, "ground_state": {"method": "r²SCAN", "program": "our DFT code", "energy_above_hull_meV_per_atom": 16, "magnetic_order": "ferromagnetic"}, "notes_on_the_results": {"notes": ["Within 1.5 eV of the Fermi level the density of states, per eV and atom and averaged over about 0.1 eV, is highest (1.29) at +1.35 eV. Within 1.5 eV of the Fermi level it is lowest (0.046) at −1.00 eV."]}, "run_times": {"this_property": ["Our DFT code, r²SCAN single point with density of states (14 atoms, 6×6×6 k-mesh, 11×11×11 k-mesh for the density of states, spin-polarised): 87 s on 16 vCPUs (AMD EPYC)."]}}